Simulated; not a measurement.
{"formula": "Rb(H2)(SeH)", "space_group": "Pmc2_1", "property": "one free layer's structure and bands, and the energy to peel it off the crystal", "method": {"name": "r²SCAN+rVV10, with HSE06 for the gap that is marked so", "program": "dft", "known_error": "In our tests its exfoliation energies lay within the wide scatter of measurements for three crystals and 35% under the one measurement for a fourth, the gaps of 11 monolayers were on average a fifth narrower than tunnelling spectra give on a substrate (which itself narrows them), and the ionisation energies of three dichalcogenides were within 0.15 eV of the usual values on a substrate, so that with the narrow gaps their affinities came out 0.4 to 0.6 eV too large, while wide-gap BN's ionisation energy was 1.5 eV too small. Those tests were all without HSE06."}, "notes": ["The layer's values leave out spin–orbit coupling.", "The shortest contact between the crystal's layers is H–H.", "The layer was relaxed with about 14 Å of vacuum between its images, keeping its symmetry, and wasn't tested for distortions or unstable vibrations. Its cell is converged to about 0.3% by its stress, with any steps made between relaxations in fixed cells.", "The space group and the ground state are the bulk crystal's, as are the sizes of the errors in the later notes, though their warnings about the method hold for the layer too.", "The remaining notes are on the crystal's structure and ground state.", "The gap in r²SCAN+rVV10 is typically 20 to 30% too narrow, by our tests."], "caution": "Some of these results are doubtful; see the notes after them.", "structure": {"free_layer": {"layer_group_in_its_standard_setting": "pm2_1b", "cell": {"a": 4.713, "b": 5.145, "gamma": 90.0}, "columns": ["element", "x", "y", "height_Å"], "atoms": [["Rb", 0.0, 0.0194, -1.602], ["Rb", 0.0, 0.5194, 1.602], ["H", 0.5, 0.1081, -4.135], ["H", 0.5, 0.9719, -3.875], ["H", 0.5, 0.6735, -0.351], ["H", 0.5, 0.1735, 0.351], ["H", 0.5, 0.4719, 3.875], ["H", 0.5, 0.6081, 4.135], ["Se", 0.5, 0.5226, -1.615], ["Se", 0.5, 0.0226, 1.615]], "relaxed_in": "r²SCAN+rVV10"}, "bulk_crystal": {"cell": {"a": 4.686, "b": 8.874, "c": 5.209}, "sites": [["Rb", "2a", 0, 0.1804, 0], ["H", "2b", 0.5, 0.0371, 0.3502], ["H", "2b", 0.5, 0.4059, 0.0729], ["H", "2b", 0.5, 0.4624, 0.9658], ["Se", "2b", 0.5, 0.1801, 0.4979]], "relaxed_in": "r²SCAN+rVV10", "starting_structure": "a calculated one from the Alexandria database"}}, "values": {"exfoliation_energy_meV_per_Å2": 3.9, "exfoliation_energy_meV_per_atom": 10, "exfoliation_energy_without_relaxing_the_layer_meV_per_Å2": 4.8, "exfoliation_energy_from_a_better_stacking_meV_per_Å2": 8.5, "layer_band_gap_eV": 3.94, "layer_gap_is_direct": true, "layer_valence_top_at": "Γ", "layer_conduction_bottom_at": "Γ", "layer_band_gap_hse06_eV": 4.29, "layer_ionisation_energy_eV": 4.45, "layer_electron_affinity_eV": 0.51, "layer_magnetic_order": "none", "layer_thickness_between_outermost_nuclei_Å": 8.27, "layer_strain_when_freed_percent": {"least": -1.2, "greatest": 0.6}, "layer_spacing_in_the_crystal_Å": 8.87, "shortest_contact_between_layers_Å": 2.36}, "ground_state": {"method": "r²SCAN+rVV10", "program": "dft", "energy_above_hull_meV_per_atom": 42, "magnetic_order": "none"}, "notes_on_the_results": {"notes": ["The exfoliation energy lies outside the usual range, so it may be wrong.", "By an estimate from runs of rigid layers, whose atoms were then relaxed, the crystal would gain 4.6 meV/Å² by sliding its layers to another stacking.", "Where the edges lie is less sure than the gap, since other valleys may come close.", "In HSE06, by the DFT code, at the same positions and without spin–orbit coupling, the layer's gap is 4.29 eV, direct or nearly so. The crystal's gap in HSE06 is 4.32 eV.", "The lowest empty level lies so near the vacuum's that it may be a diffuse state, which spreads out from the layer's faces. Its depth, and so the gap and the affinity, can depend much on the functional."]}, "run_times": {"this_property": ["r²SCAN+rVV10 single point, 33 runs (10 atoms): from 9 s to 19 s (both of those: 75 k-points) on 4 vCPUs (Intel Xeon), summing to 7.8 min.", "r²SCAN+rVV10 relaxation in a fixed cell, 4 runs (10 atoms, 25 k-points, cell with vacuum): from 8 s (4 steps) to 11 s (5 steps) on 16 vCPUs (Intel Xeon), summing to 38 s.", "r²SCAN+rVV10 relaxation in a fixed cell (10 atoms, 75 k-points, 7 steps): 27 s on 4 vCPUs (Intel Xeon).", "r²SCAN+rVV10 single point with band energies (10 atoms, 25 k-points, bands at 55 k-points, cell with vacuum): 14 s on 16 vCPUs (Intel Xeon).", "r²SCAN+rVV10 single point with band energies (10 atoms, 25 k-points, bands at 8 k-points, cell with vacuum): 15 s on 4 vCPUs (Intel Xeon).", "HSE06 single point with band energies, 2 runs (10 atoms): 11 s (12 k-points, bands at 1 k-point, cell with vacuum) and 11 s (24 k-points, bands at 3 k-points) on 16 vCPUs (Intel Xeon).", "Together these used 54 vCPU-minutes."]}}